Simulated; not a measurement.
{"formula": "Sc3MoO7", "space_group": "C222_1", "property": "lattice thermal conductivity", "of": {"temperature_K": 300}, "method": {"name": "harmonic phonons by finite displacements in r²SCAN+U", "program": "Our DFT code for the forces and phonopy 4.13 for the interpolation, with our own scripts for the force constants and sums", "known_error": "In our tests of r²SCAN, 11 of 136 crystals with a measured structure had an imaginary mode, and in 7 crystals whose lowest mode was at 20i to 73i cm⁻¹, VASP's lay within 9 cm⁻¹ of it."}, "notes": ["Wavevectors q are in the reciprocal axes of the conventional cell. After ≡ comes the shortest equivalent one.", "The remaining notes are on the crystal's structure and ground state.", "The gap in r²SCAN+U may be too narrow, but a U on Mo or W can also open a gap in a crystal that is really a metal.", "r²SCAN+U can choose the wrong magnetic order, or give one to a crystal that really has none.", "A U can give moments to a compound with one d electron that really has none, as it does the metal SrVO₃, and VO₂, whose ions really pair."], "caution": "The crystal's structure or ground state is in some doubt; see the notes after the results.", "values": {"conductivity_W_per_m_K": null}, "structure": {"cell": {"a": 7.177, "b": 9.969, "c": 7.013}, "sites": [["Sc", "4a", 0.0437, 0, 0], ["Sc", "8c", 0.2298, 0.2653, 0.7571], ["Mo", "4a", 0.5055, 0, 0], ["O", "4b", 0, 0.1299, 0.25], ["O", "4b", 0, 0.5872, 0.25], ["O", "4b", 0, 0.8596, 0.25], ["O", "8c", 0.188, 0.3685, 0.0436], ["O", "8c", 0.2114, 0.3763, 0.4702]], "relaxed_in": "r²SCAN+U (U = 2.7 eV on Mo)", "starting_structure": "a calculated one from the Alexandria database"}, "ground_state": {"method": "r²SCAN+U", "program": "our DFT code", "energy_above_hull_meV_per_atom": 78, "magnetic_order": "ferromagnetic", "kind_of_order_is_decided_in_this_method": false}, "notes_on_the_results": {"notes": ["No conductivity was calculated, since the Boltzmann equation needs every phonon to be real.", "There are imaginary modes at 6 of the 6 wavevectors that were calculated. The lowest calculated mode is 339i cm⁻¹ at the zone-boundary point q = (1, 0, 0) ≡ (0, 1, 0). It has 88% of its kinetic energy on O and 11% on Sc. O moves furthest. So the crystal, as calculated, would distort at 0 K.", "The remaining notes are on the crystal's structure and ground state.", "The magnetic order is undecided, since the lowest states are too close to rank with confidence.", "The gap depends on the order: in r²SCAN+U and on the same k-points, another state, with opposed spins and no net moment, has a gap that is 0.27 eV wider."]}, "run_times": {"this_property": ["Our DFT code, r²SCAN+U single point, 158 runs (spin-polarised): from 27 s (22 atoms, 128 k-points) to 2.3 min (44 atoms, 64 k-points) on 16 vCPUs, summing to 3.8 h.", "Our DFT code, PBEsol+U single point, 4 runs (22 atoms, spin-polarised): from 13 s (3×3×3 k-mesh, light settings) to 23 s (48 k-points) on 4 vCPUs (AMD EPYC), summing to 72 s.", "Our DFT code, PBEsol+U single point (22 atoms, 180 k-points, spin-polarised): 21 s on 16 vCPUs (AMD EPYC).", "Our DFT code, PBEsol+U search for the lowest filling of the orbitals, 2 runs (22 atoms, spin-polarised, light settings): 14 s (3×3×3 k-mesh) and 81 s (8 k-points) on 4 vCPUs (AMD EPYC).", "Our DFT code, PBEsol+U relaxation (22 atoms, 48 k-points, spin-polarised, 6 steps): 14 s on 16 vCPUs (AMD EPYC).", "Our DFT code, PBEsol+U single point with band energies, 2 runs (22 atoms, 180 k-points, spin-polarised): 17 s (bands at 8 k-points) and 25 s (bands at 70 k-points) on 16 vCPUs (AMD EPYC).", "Our DFT code, PBEsol+U DFPT permittivity and Born charges with their ground state (22 atoms, 5×5×5 k-mesh, further k-points of its own for the field's response, spin-polarised): 79 s on 16 vCPUs (AMD EPYC).", "phonopy, phonon spectrum and thermal properties from given force constants (22 atoms): 6 s on 4 vCPUs (AMD EPYC).", "phonopy, phonon density of states from given force constants (22 atoms): 3 s on 4 vCPUs (AMD EPYC).", "Together these used 62 vCPU-hours."]}}